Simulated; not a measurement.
{"formula": "MnPt9Sb2", "space_group": "P4/mmm", "property": "Bader charges", "method": {"name": "r²SCAN, with Bader's analysis of the density", "program": "our DFT code", "known_error": "In our tests on over 100 crystals, our DFT code's and VASP's mean charges of an element differed by 0.01 e in the median, and by about 0.3 e at most, in perchlorates, where our DFT code's match a calculation with all the electrons."}, "notes": ["Sites are numbered by element in the order of the structure's list, and are given only where an element's atoms differ by 0.05 e or more.", "A Bader charge is not an oxidation state: in a salt it's usually smaller, and in an alloy it also counts how the atoms share the space.", "Our own script averages the atoms' charges, and gives any maximum of the density on a bond between two like atoms of a non-metal or metalloid to those atoms.", "Electrons between the atoms, as in an electride, count as an atom's unless the density has a maximum there.", "The values leave out spin–orbit coupling.", "The remaining notes are on the crystal's structure and ground state.", "r²SCAN can give a metal moments that are too large, or that the real one lacks, and can choose the wrong order."], "caution": "The crystal's structure or ground state is in some doubt; see the notes after the results.", "structure": {"cell": {"a": 3.998, "c": 12.083}, "sites": [["Mn", "1a", 0, 0, 0], ["Pt", "1c", 0.5, 0.5, 0], ["Pt", "2e", 0, 0.5, 0.5], ["Pt", "2h", 0.5, 0.5, 0.3354], ["Pt", "4i", 0, 0.5, 0.1599], ["Sb", "2g", 0, 0, 0.3204]], "relaxed_in": "r²SCAN", "starting_structure": "a calculated one from the Alexandria database"}, "values": {"mean_charges_e": {"Mn": 1.12, "Pt": -0.36, "Sb": 1.07}, "charges_of_unlike_sites_e": {"Pt1": -0.33, "Pt2": -0.29, "Pt3": -0.38, "Pt4": -0.4}, "mean_basin_volumes_Å3": {"Mn": 9.9, "Pt": 17.0, "Sb": 14.9}}, "ground_state": {"method": "r²SCAN", "program": "our DFT code", "energy_above_hull_meV_per_atom": 62, "magnetic_order": "ferromagnetic", "kind_of_order_is_decided_in_this_method": false}, "notes_on_the_results": {"notes": ["The remaining notes are on the crystal's structure and ground state.", "The magnetic order is undecided, since the lowest states are too close to rank with confidence."]}, "run_times": {"this_property": ["Our DFT code, r²SCAN single point with Bader charges (12 atoms, 512 k-points, spin-polarised): 39 s on 16 vCPUs (AMD EPYC)."]}}